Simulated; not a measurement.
{"formula": "CaSc2O4", "space_group": "Pnma", "property": "spin–orbit splittings at the band edges", "method": {"name": "r²SCAN with spin–orbit coupling", "program": "dft", "known_error": "In our tests on 11 semiconductors with no atom heavier than tellurium, r²SCAN's split-off energies were typically 5% under the measured ones (in Carrier and Wei, arXiv:cond-mat/0403409), while its gaps are usually too narrow, and its spin splittings have had only one test against measurement (Sakano et al., arXiv:1205.3005)."}, "notes": ["The bands, and so the gap, were made self-consistent with spin–orbit coupling, with no atom moved.", "The crystal has an inversion, which with time reversal keeps every level twofold, so no band's spins are split.", "The remaining notes are on the crystal's structure and ground state.", "The gap in r²SCAN is typically 20 to 30% too narrow, by our tests."], "values": {"r²SCAN_gap_without_the_coupling_eV": 4.03, "r²SCAN_gap_with_the_coupling_eV": 4.03, "valence_top_at": "Γ", "conduction_bottom_at": "Γ", "valence_spin_splitting_meV": 0, "valence_spin_splitting_coefficient_α_eV_Å": 0, "conduction_spin_splitting_meV": 0, "conduction_spin_splitting_coefficient_α_eV_Å": 0}, "structure": {"cell": {"a": 9.44, "b": 3.137, "c": 11.095}, "sites": [["Ca", "4c", 0.2443, 0.25, 0.1527], ["Sc", "4c", 0.0701, 0.25, 0.3876], ["Sc", "4c", 0.0802, 0.25, 0.893], ["O", "4c", 0.08, 0.25, 0.5756], ["O", "4c", 0.2923, 0.25, 0.828], ["O", "4c", 0.3765, 0.25, 0.524], ["O", "4c", 0.478, 0.25, 0.284]], "relaxed_in": "r²SCAN", "starting_structure": "a measured one from the Crystallography Open Database"}, "ground_state": {"method": "r²SCAN", "program": "dft", "energy_above_hull_meV_per_atom": 0, "magnetic_order": "none"}, "notes_on_the_results": {"notes": ["Without the coupling, neither edge is a threefold level that lies clear of the other bands, so no split-off energy is given."]}, "run_times": {"this_property": ["r²SCAN+SOC single point with band energies (28 atoms, 32 k-points, with a search for the band edges): 9.8 min on 16 vCPUs (AMD EPYC)."]}}